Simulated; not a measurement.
{"formula": "Zn3In2Te6", "space_group": "R3", "property": "infrared spectrum", "method": {"name": "r²SCAN+rVV10, from the harmonic vibrations at Γ and the Born charges, with the response to a field in r²SCAN", "program": "dft", "known_error": "In our tests of r²SCAN on 200 measured infrared and Raman lines of 41 crystals, half of the frequencies were within 1.6% and nine in ten within 7%, soft ones worst, but no intensity was compared with a measurement."}, "notes": ["By symmetry, the optical modes are 10A + 10E, seen in both Raman and infrared spectra.", "Only a few kinds of bond are examined in naming a mode's motion, so it may also stretch others.", "The lines are at their harmonic, transverse frequencies. Stability away from Γ wasn't calculated. Intensities are areas, averaged over directions and for a mole of the formula as it's written. A relative one has the largest as 100. Brackets give the direction of the field that is absorbed. Only the main shares of the kinetic energy are given.", "The values leave out spin–orbit coupling.", "The remaining notes are on the crystal's structure and ground state.", "The gap in r²SCAN+rVV10 is typically 20 to 30% too narrow, by our tests.", "With spin–orbit coupling a gap in r²SCAN+rVV10 is usually too narrow, so it needn't be nearer the real one than the gap without."], "values": {"infrared_active_lines": 20, "strongest_line_cm-1": 169, "its_intensity_km_per_mol": 414, "total_intensity_km_per_mol": 1445, "highest_polar_longitudinal_frequency_cm-1": 206, "lines": [{"frequency_cm-1": 36, "symmetry": "E (⊥ c)", "relative_intensity": 0, "raman_active": true, "kinetic_energy": "Te 60%, In 21%, Zn 19%"}, {"frequency_cm-1": 49, "symmetry": "A (∥ c)", "relative_intensity": 0, "raman_active": true, "kinetic_energy": "Te 47%, In 44%"}, {"frequency_cm-1": 52, "symmetry": "E (⊥ c)", "relative_intensity": 0, "raman_active": true, "kinetic_energy": "Te 61%, Zn 33%"}, {"frequency_cm-1": 57, "symmetry": "A (∥ c)", "relative_intensity": 4, "raman_active": true, "kinetic_energy": "Te 69%, In 19%"}, {"frequency_cm-1": 67, "symmetry": "E (⊥ c)", "relative_intensity": 0, "raman_active": true, "kinetic_energy": "Te 57%, In 34%"}, {"frequency_cm-1": 76, "symmetry": "E (⊥ c)", "relative_intensity": 2, "raman_active": true, "kinetic_energy": "Te 46%, Zn 46%"}, {"frequency_cm-1": 103, "symmetry": "A (∥ c)", "relative_intensity": 0, "raman_active": true, "kinetic_energy": "Te 87%"}, {"frequency_cm-1": 124, "symmetry": "E (⊥ c)", "relative_intensity": 2, "raman_active": true, "kinetic_energy": "Te 95%"}, {"frequency_cm-1": 131, "symmetry": "A (∥ c)", "relative_intensity": 2, "raman_active": true, "kinetic_energy": "Te 51%, Zn 47%"}, {"frequency_cm-1": 133, "symmetry": "A (∥ c)", "relative_intensity": 3, "raman_active": true, "kinetic_energy": "Te 90%"}, {"frequency_cm-1": 140, "symmetry": "A (∥ c)", "relative_intensity": 10, "raman_active": true, "kinetic_energy": "Te 56%, Zn 43%", "motion": "stretches Zn–Te"}, {"frequency_cm-1": 144, "symmetry": "E (⊥ c)", "relative_intensity": 49, "raman_active": true, "kinetic_energy": "Te 50%, Zn 49%", "motion": "stretches Zn–Te"}, {"frequency_cm-1": 157, "symmetry": "A (∥ c)", "relative_intensity": 58, "raman_active": true, "kinetic_energy": "Zn 48%, Te 40%", "motion": "stretches Zn–Te"}, {"frequency_cm-1": 162, "symmetry": "A (∥ c)", "relative_intensity": 0, "raman_active": true, "kinetic_energy": "In 40%, Te 32%, Zn 28%"}, {"frequency_cm-1": 162, "symmetry": "E (⊥ c)", "relative_intensity": 21, "raman_active": true, "kinetic_energy": "Zn 55%, Te 44%", "motion": "stretches Zn–Te"}, {"frequency_cm-1": 167, "symmetry": "A (∥ c)", "relative_intensity": 24, "raman_active": true, "kinetic_energy": "In 51%, Te 45%"}, {"frequency_cm-1": 169, "symmetry": "E (⊥ c)", "relative_intensity": 100, "raman_active": true, "kinetic_energy": "In 56%, Te 42%"}, {"frequency_cm-1": 176, "symmetry": "E (⊥ c)", "relative_intensity": 8, "raman_active": true, "kinetic_energy": "In 51%, Te 48%"}, {"frequency_cm-1": 200, "symmetry": "E (⊥ c)", "relative_intensity": 44, "raman_active": true, "kinetic_energy": "Zn 66%, Te 33%", "motion": "stretches Zn–Te"}, {"frequency_cm-1": 200, "symmetry": "A (∥ c)", "relative_intensity": 19, "raman_active": true, "kinetic_energy": "Zn 81%, Te 18%", "motion": "stretches Zn–Te"}]}, "structure": {"cell": {"a": 7.488, "c": 21.419}, "sites": [["Zn", "9b", 0.0026, 0.3141, 0], ["In", "3a", 0, 0, 0.1635], ["In", "3a", 0, 0, 0.4965], ["Te", "3a", 0, 0, 0.2959], ["Te", "3a", 0, 0, 0.6279], ["Te", "3a", 0, 0, 0.949], ["Te", "9b", 0.0006, 0.296, 0.7892]], "relaxed_in": "r²SCAN+rVV10", "starting_structure": "a calculated one, made by putting other elements into a structure from the Materials Project or the Crystallography Open Database and relaxing it with the learned potential PET-OMat"}, "ground_state": {"method": "r²SCAN+rVV10", "program": "dft", "energy_above_hull_meV_per_atom": 19, "magnetic_order": "none"}, "notes_on_the_results": {"notes": ["The Born charges, as means over directions and each element's atoms, are 1.98 for Zn, 2.70 for In and −1.89 for Te. A line's dipole needn't follow from the mean Born charges, since their principal values run from −2.42 to −0.82 for Te."]}, "run_times": {"this_property": ["r²SCAN+rVV10 finite-difference Γ-point phonons with their ground state (11 atoms, 81 k-points): 8.0 min on 4 vCPUs (Intel Xeon 6975P-C).", "r²SCAN DFPT permittivity and Born charges with their ground state (11 atoms, 81 k-points, 576-point k-mesh for the density and further k-points of its own for the field's response): 2.2 min on 16 vCPUs (Intel Xeon).", "Together these used 68 vCPU-minutes."]}}